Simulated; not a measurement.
{"formula": "UV2O8", "space_group": "Pnma", "property": "refractive index and optical absorption", "method": {"name": "r²SCAN by independent particles, moved to HSE06's gap, without excitons, local fields, phonons or spin–orbit coupling", "program": "dft", "known_error": "In our tests on 54 crystals with direct gaps over 1.2 eV, it missed the refractive index measured below the gap by 3% on average, while Abbe numbers were about a quarter too high, and absorption near the edge was often only half the measured."}, "notes": ["The onsets share the error of HSE06's gap.", "Coordinates of k are in the reciprocal axes of the conventional cell.", "The remaining notes are on the crystal's structure and ground state.", "Where empty 5f levels set the gap, that in r²SCAN can be far narrower than a hybrid functional's, and we haven't tested it against measurement.", "With spin–orbit coupling a gap in r²SCAN is usually too narrow, so it needn't be nearer the real one than the gap without."], "caution": "Some of these results are doubtful; see the notes after them.", "values": {"refractive_index_at_long_wavelengths": 1.98, "electronic_permittivity": 3.92, "refractive_index_at_589_nm": 2.05, "refractive_index_at_589_nm_by_polarisation": {"along a": 1.99, "along b": 2.1, "along c": 2.06}, "birefringence_at_long_wavelengths": 0.093, "birefringence_at_589_nm": 0.113, "abbe_number": 19, "onset_of_direct_absorption_at_1_per_μm_eV": 3.96, "onset_above_band_gap_eV": 0.04, "onset_of_direct_absorption_at_10_per_μm_eV": 4.29, "direct_absorption_at_589_nm_per_μm": 0, "efficiency_of_an_ideal_solar_cell_0.5_μm_thick_by_direct_absorption_percent": 0.0}, "structure": {"cell": {"a": 5.759, "b": 11.948, "c": 10.718}, "sites": [["U", "4c", 0.0664, 0.25, 0.1018], ["V", "8d", 0.17, 0.5717, 0.1683], ["O", "4c", 0.2993, 0.25, 0.9953], ["O", "4c", 0.3308, 0.25, 0.2849], ["O", "8d", 0.065, 0.1144, 0.7376], ["O", "8d", 0.1419, 0.6309, 0.0293], ["O", "8d", 0.1661, 0.0659, 0.1556]], "relaxed_in": "r²SCAN", "starting_structure": "a calculated one from the Materials Project"}, "ground_state": {"method": "r²SCAN", "program": "dft", "energy_above_hull_meV_per_atom": 0, "magnetic_order": "none"}, "notes_on_the_results": {"notes": ["Every transition is moved up by 1.37 eV, which makes the least direct gap 3.93 eV, as in HSE06. That is also its band gap, to within 0.02 eV.", "The transition across r²SCAN's least direct gap, at a point near k = (0.22, 0, 0), is weak: its Kane energy 2|p|²/m is 0.02 eV, as a mean over polarisations (0.07 along a, 0.00 along b and 0.00 along c). The first transition at that point whose mean Kane energy is 1 eV or more lies 1.52 eV higher.", "Some polarisation reaches 1 per μm at 3.94 eV, and at 4.05 eV all of them do, a spread of 0.11 eV. By axis, it is first reached at 3.94 eV along a, 3.96 eV along b and 4.05 eV along c.", "Up to 11 eV, the mean ε₂, smoothed by 0.1 eV, has peaks of 3.7 at 4.8 eV, 4.9 at 5.7 eV, 4.0 at 9.3 eV and 2.9 at 10.7 eV.", "With an empty 5f shell, the real absorption can begin far under HSE06's gap. UO₃'s begins about 1 eV under it (Wei et al., Chem. Sci. 16, 6744, 2025), and uranyl salts absorb from 2.5 eV (Skrodzki et al., Sci. Rep. 8, 11629, 2018), though our HSE06 gives UO₂F₂ a gap of 5.0 eV. If p, d or f levels of uranium form a band edge, spin–orbit coupling mixes them, which can brighten a weak or forbidden transition, though not one that parity forbids, and can shrink the spread between polarisations. r²SCAN misplaces the f levels of uranium, so the transitions from or to them are unreliable.", "Spin–orbit coupling, which is left out, narrows the least direct gap by 0.09 eV, and may move the onsets by as much.", "A uranyl group also absorbs light from about 2.5 eV (Skrodzki et al., 2018, Sci. Rep. 8, 11629), by an excitation within the group, which a band gap leaves out.", "The remaining notes are on the crystal's structure and ground state.", "Learned potentials relaxed some other structures of this formula and put them higher, and DFT didn't calculate them, so one may still be lower.", "The ground state's band edges weren't searched for again with spin–orbit coupling, so its gap with that may be too wide."]}, "run_times": {"this_property": ["HSE06 single point with band energies (44 atoms, 16 k-points, bands at 7 k-points): 4.5 min on 32 vCPUs (AMD EPYC).", "r²SCAN single point with independent-particle optics (44 atoms, 24 k-points, 12-point k-mesh for the optics, 412 bands, k·p interpolation between the k-points): 67 s on 16 vCPUs (AMD EPYC).", "r²SCAN single point with independent-particle optics (44 atoms, 24 k-points, 1 k-point for the optics, 162 empty bands): 57 s on 16 vCPUs (Intel Xeon).", "Together these used 3.0 vCPU-hours."]}}